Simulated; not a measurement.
{"formula": "Np2PH2Te", "space_group": "P-3m1", "property": "effective masses", "method": {"name": "r²SCAN without spin–orbit coupling or phonons, as the bare bands' conductivity masses, averaged over each edge's carriers at 300 K", "program": "The DFT code and BoltzTraP2 26.3.1", "known_error": "Our tests don't cover masses that fail their checks, or that are from a gap under 0.1 eV."}, "notes": ["The magnetic cell is 4 times as large as the crystal's primitive cell. That folds the bands, so the next band can be the same one, brought from another wavevector.", "In reality an actinide's 5f bands are much changed by spin–orbit coupling and by correlation, which are left out, so the figures for any edge that is made of them are only a rough guide.", "The remaining notes are on the crystal's structure and ground state.", "A partly filled 5f shell has several states in r²SCAN, and a calculation can end in one that is up to 0.1 eV per atom above the lowest, with another gap and another ranking of the magnetic orders. In our tests, r²SCAN's volumes for metals with moments on uranium, plutonium or americium ran from 6% too small to 15% too large.", "The ground state's moments on neptunium are the spins alone, without the orbital moments that spin–orbit coupling brings. The real moments on neptunium, and their order, may be quite different, and in many such metals they vanish.", "r²SCAN puts the filled 5f levels of neptunium too high and the empty ones too low, so the real gap may be much wider than r²SCAN's.", "The ground state's two gaps alone don't show whether spin–orbit coupling has inverted the bands.", "r²SCAN can choose the wrong magnetic order, or give one to a crystal that really has none."], "caution": "Some of these results are doubtful; see the notes after them.", "values": {"electron_mass_mₑ": null, "hole_mass_mₑ": null}, "structure": {"cell": {"a": 3.968, "c": 7.974}, "sites": [["Np", "2d", "1/3", "2/3", 0.2185], ["P", "1a", 0, 0, 0], ["H", "2d", "1/3", "2/3", 0.7656], ["Te", "1b", 0, 0, 0.5]], "relaxed_in": "r²SCAN", "starting_structure": "a calculated one from the Alexandria database"}, "ground_state": {"method": "r²SCAN", "program": "dft", "energy_above_hull_meV_per_atom": 29, "magnetic_order": "antiferromagnetic", "kind_of_order_is_decided_in_this_method": false}, "notes_on_the_results": {"notes": ["Carrier masses, by BoltzTraP2 on the DFT code's bands in r²SCAN without spin–orbit coupling, whose gap is 0.08 eV. They are averaged over the carriers in all of a band edge's valleys at 300 K, with one relaxation time, and over magnetic domains. The figures in these notes are only a guide, and aren't given as values.", "Electrons: 2.89 mₑ in the ab plane and 3.88 along c, with a harmonic mean of 3.16. Their density-of-states mass, with all bands and valleys, is 4.40 mₑ. At the edge's own wavevector, the next band of its spin lies 0.32 eV higher. Among the states within 0.1 eV of the edge, that vertical distance falls to zero.", "Holes: 1.40 mₑ in the ab plane and 1.05 along c, with a harmonic mean of 1.26. Their density-of-states mass, with all bands and valleys, is 1.39 mₑ. At the edge's own wavevector, the next band of its spin lies 0.05 eV lower. Among the states within 0.1 eV of the edge, that vertical distance falls to zero.", "With a gap under 0.1 eV the masses are unsure, since a slight error in the levels could close it, or change a light mass greatly.", "The remaining notes are on the crystal's structure and ground state.", "The magnetic order is undecided, since the states that were compared may fill their orbitals differently.", "An earlier run with moments ended about 16 meV per atom below the ground state that is given, in a state of the electrons that the final runs didn't find again. So the crystal's energy is probably too high by about that, and the differences between its magnetic orders are in doubt.", "In its magnetic order, a distortion strains the crystal by up to 0.5% and shifts atoms by up to 0.02 Å, which is averaged out in the structure that is given."]}, "run_times": {"this_property": ["r²SCAN single point with band energies, 6 runs (24 atoms, 384 k-points, spin-polarised): from 5.0 min (bands at 26 k-points) to 16 min (bands at 262 k-points) on 16 vCPUs (Intel Xeon), summing to 58 min.", "BoltzTraP2, band interpolation and Boltzmann transport (24 atoms, 18 bands, 568 irreducible k-points): 31 s on 4 vCPUs (AMD EPYC).", "Together these used 16 vCPU-hours."]}}